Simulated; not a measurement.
{"formula": "NpO2", "space_group": "Fm-3m", "property": "band gap", "method": {"name": "HSE06, without phonons or spin–orbit coupling", "program": "dft", "known_error": "In our tests on four magnetic dioxides of actinides, HSE06 missed the measured gap by 0.3 eV on average."}, "notes": ["The least direct gap is taken within one spin.", "Spin–orbit coupling, which is left out, splits a partly filled f shell, and may change this gap markedly.", "The remaining notes are on the crystal's structure and ground state.", "A partly filled 5f shell has several states in r²SCAN, and a calculation can end in one that is up to 0.1 eV per atom above the lowest, with another gap and another ranking of the magnetic orders.", "The ground state's moments on neptunium are the spins alone, without the orbital moments that spin–orbit coupling brings. The real moments on neptunium, and their order, may be quite different, or they may vanish.", "r²SCAN puts the filled 5f levels of neptunium too high and the empty ones too low, so the real gap may be much wider than r²SCAN's, as it was by 1.5 to 2 eV in our tests of three dioxides.", "r²SCAN can choose the wrong magnetic order, or give one to a crystal that really has none."], "caution": "Some of these results are doubtful; see the notes after them.", "values": {"band_gap_eV": 2.71, "gap_type": "indirect", "valence_top_at": "X", "conduction_bottom_at": "L", "least_direct_gap_eV": 3.0, "least_direct_gap_at": "X", "band_gap_with_spin_orbit_eV": null}, "measured": ["The measured optical gap is 2.85 ± 0.1 eV, at room temperature, by optical absorption, on an epitaxial film, taken here to be of the form with space group Fm-3m (McCleskey et al., Journal of Applied Physics, 2013).", "A measured optical gap includes the effect of vibrations, which usually narrow it, by as much as 1 eV in the widest gaps. The exciton's binding lowers it too, and only some calculations include that. It can lie above a calculated one where the gap is indirect or forbidden, or where it is read from a Tauc plot, which depends on the kind of transition that is assumed.", "Measured on NpO2 (Fm-3m): band gap 2.85 eV (film, 295 K, optical absorption)."], "structure": {"cell": {"a": 5.429}, "sites": [["Np", "4a", 0, 0, 0], ["O", "8c", 0.25, 0.25, 0.25]], "relaxed_in": "r²SCAN", "starting_structure": "a measured one from the Crystallography Open Database"}, "ground_state": {"method": "r²SCAN", "program": "dft", "energy_above_hull_meV_per_atom": 0, "band_gap_eV": 0.71, "band_gap_with_spin_orbit_eV": 0.6, "magnetic_order": "ferromagnetic"}, "notes_on_the_results": {"notes": ["Both edges belong to the majority spin.", "HSE06's state is the lower of two that were found with the d or f orbitals filled differently, by 7 meV per atom.", "HSE06 with spin–orbit coupling isn't set up here for magnets. The change that the coupling makes in r²SCAN would leave a gap of 2.60 eV, but what it does to this partly filled shell there needn't hold in HSE06."]}, "run_times": {"this_property": ["HSE06 single point with band energies, 2 runs (3 atoms, 6×6×6 k-mesh, bands at 2 k-points, spin-polarised): 20 to 24 s each on 16 vCPUs (AMD EPYC).", "PBEsol+U single point, 2 runs (3 atoms, 4×4×4 k-mesh, spin-polarised): 2 s each on 4 vCPUs (AMD EPYC).", "PBEsol+U search for the lowest filling of the orbitals (3 atoms, 4×4×4 k-mesh, spin-polarised, light settings): 9 s on 4 vCPUs (AMD EPYC).", "Together these used 13 vCPU-minutes."]}}